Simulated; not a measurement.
{"formula": "CaN2", "space_group": "I4/mmm", "property": "Bader charges", "method": {"name": "r²SCAN, with Bader's analysis of the density", "program": "our DFT code", "known_error": "In our tests on over 100 crystals, our DFT code's and VASP's mean charges of an element differed by 0.01 e in the median, and by about 0.3 e at most, in perchlorates, where our DFT code's match a calculation with all the electrons."}, "notes": ["A Bader charge is not an oxidation state: in a salt it's usually smaller, and in an alloy it also counts how the atoms share the space.", "Our own script averages the atoms' charges, and gives any maximum of the density on a bond between two like atoms of a non-metal or metalloid to those atoms.", "Electrons between the atoms, as in an electride, count as an atom's unless the density has a maximum there."], "caution": "The crystal's structure or ground state is in some doubt; see the notes after the results.", "structure": {"cell": {"a": 3.603, "c": 5.96}, "sites": [["Ca", "2a", 0, 0, 0], ["N", "4e", 0, 0, 0.3943]], "relaxed_in": "r²SCAN", "starting_structure": "a calculated one from the Materials Project"}, "values": {"mean_charges_e": {"Ca": 1.52, "N": -0.76}, "mean_basin_volumes_Å3": {"Ca": 11.8, "N": 13.4}}, "ground_state": {"method": "r²SCAN", "program": "our DFT code", "energy_above_hull_meV_per_atom": 0, "magnetic_order": "antiferromagnetic"}, "notes_on_the_results": {"notes": ["The remaining notes are on the crystal's structure and ground state.", "Only some starts reach its moments, and DFT often gives such a metal moments that the real one lacks, so this one's may not be real.", "The ground state's bands, in r²SCAN, touch or overlap only slightly, and that functional can close a real gap."]}, "run_times": {"this_property": ["Our DFT code, r²SCAN single point with Bader charges (6 atoms, 1,210 k-points, spin-polarised): 34 s on 4 vCPUs (Intel Xeon)."]}}